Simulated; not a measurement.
{"material": "amorphous SiO₂/largely crystalline HfO₂ with an oxide layer of 75% Lu and 25% Ca", "family": "dipole layers between amorphous silica and largely crystalline hafnia", "design": {"dopant": "Ca", "codopant": "Lu", "share": 75}, "added_cations_1e14_per_cm2": {"Ca": 1.81, "Lu": 5.44}, "method": "Learned potentials made this structure. NEP89 quenched the two films, and PET-MAD relaxed them, and then, with every mass set to 25 u, melted the middle of the stack at 5000 K, held it at 3200 K for 4.5 ps, cooled it to 1400 K in 9 ps and then to 100 K, and relaxed it. r²SCAN at 500 eV (PAW, Γ point, dipole correction) then relaxed it for up to 12 steps, towards 0.12 eV/Å. Atoms tagged 0 stayed where the potentials put them, and those tagged 2 moved as one body. The undoped stacks' and crystalline oxides' values were calculated beforehand in the DFT code, with the same PAW files. A threshold shift is the vacuum step of a blank, which is the same stack with a layer of HfO₂, less this stack's.", "check_against_measurements": "This method missed its check: for six elements, differences between mean shifts were 0.32 V off, where 0.25 was allowed and predicting no change gives 0.44. That supports a large change's direction, and not its size. The other quantities are unchecked. No measured shift was compared for Ca. No measured shift was compared for Lu.", "limits": "There is no silicon channel, gate metal or fixed charge, and the layer was put at the interface by hand. The potentials have no explicit long-range electrostatics. PET-MAD's energies favour large dipoles more than r²SCAN's do, so it probably exaggerates differences between layers. The slab's free faces can set its gap. The melt's height is fixed by an assumed volume for each oxide, which the added thickness mostly repeats.", "note": "This is one small glass. Its step scatters from glass to glass by 0.6 to 1.2 V, depending on the layer, so only the mean of many is a prediction. A state's shares are as the DFT code divides it among the atoms, and another division would give other shares.", "zero_of_the_shifts": "The blank only adds HfO₂ to HfO₂, which should shift nothing, yet its vacuum step lies 0.26 ± 0.05 V from that of the stack with no layer, for an unknown cause. So the zero of these shifts is unsure by about that much, and those from the blank were mostly more negative than the measured ones.", "threshold_shift_of_all_cells_V": {"mean": -0.442, "standard_error": 0.078, "cells": 128, "mean_from_the_stack_with_no_layer": -0.178}, "r2SCAN": {"vacuum_step_hafnia_less_silica_eV": -0.28, "slab_gap_eV": 4.129, "highest_filled_state_shares": {"Si": 0.0, "O": 0.94, "Hf": 0.04, "Lu": 0.02, "Ca": 0.0}, "lowest_empty_state_shares": {"Si": 0.18, "O": 0.65, "Hf": 0.07, "Lu": 0.09, "Ca": 0.02}, "threshold_shift_V": -1.124, "largest_force_left_eV_per_angstrom": 0.752, "dopants": {"Ca": {"effective_coordination_number": 4.73, "oxygen_bond_angstrom": 2.337, "share_of_its_oxygens_on_Si": 0.6, "share_of_its_oxygens_on_Hf": 0.4}, "Lu": {"effective_coordination_number": 5.42, "oxygen_bond_angstrom": 2.217, "share_of_its_oxygens_on_Si": 0.57, "share_of_its_oxygens_on_Hf": 0.53}}, "Si_O_Si_bridges": 40, "oxygens_on_one_Si": 16, "O_O_bonds": 0}, "structure_from_the_learned_potentials": {"cell_angstrom": [10.5, 10.5, 29.0], "elements": "Si O Si O O Si Si O Si O O O O Si O Si O O O O Si O Si O O Si Si Si O O O O Si O O Si O O O Si O O O Si O Si O O O O O O O Si Si O O O O O O O Si Si Si O Si O O Si O O O Hf O O O Hf Hf O Hf O O O O O O O O O O Hf O O O Hf O O O Hf O O O O O Hf O O O Hf O Hf O Hf Hf O Hf O O O O O Hf Hf O Hf Hf O O O Hf O Hf Hf O O Hf O O O Hf O Hf Hf O O Lu O Lu Ca Lu Lu O Lu O Ca O O O O O Lu O", "tags": "0000110001101111111110100001111010101101010011010100110011100000000011001221112122121221222111111121221122212212212212111222111122122112212221111111111111111111111", "positions_angstrom": [[4.75, 7.036, 8.826], [2.42, 5.132, 6.08], [0.911, 1.338, 6.345], [9.968, 1.146, 5.576], [1.012, 10.486, 12.066], [7.313, 5.555, 9.525], [4.015, 5.354, 6.457], [6.361, 6.863, 9.036], [9.177, 10.267, 6.008], [1.895, 6.368, 9.17], [2.413, 6.552, 15.132], [8.077, 5.046, 8.178], [4.453, 5.216, 13.907], [3.299, 2.068, 10.383], [6.733, 4.164, 10.173], [8.802, 8.659, 13.823], [3.312, 3.725, 10.121], [7.871, 7.676, 14.717], [4.476, 1.184, 9.637], [10.235, 7.397, 10.023], [2.07, 4.72, 9.542], [4.184, 5.686, 8.066], [4.436, 7.897, 11.806], [8.884, 2.545, 8.29], [4.571, 6.675, 5.669], [6.017, 2.934, 6.432], [1.333, 4.062, 6.673], [7.007, 2.764, 10.991], [3.206, 7.27, 12.7], [4.218, 5.526, 17.386], [4.374, 9.502, 12.094], [9.097, 10.41, 7.649], [0.746, 4.444, 12.26], [2.568, 8.235, 5.688], [3.19, 1.874, 11.986], [8.727, 3.839, 7.317], [9.091, 8.017, 12.335], [6.97, 1.384, 9.988], [7.56, 3.459, 6.228], [9.518, 6.814, 11.365], [10.188, 4.301, 6.68], [5.239, 7.216, 15.761], [1.618, 2.688, 5.839], [0.97, 7.788, 9.041], [2.18, 4.818, 12.999], [1.058, 0.07, 10.448], [4.386, 8.223, 7.765], [8.312, 2.461, 11.841], [6.209, 0.022, 7.684], [10.003, 0.588, 10.043], [0.701, 8.116, 7.506], [10.209, 9.089, 5.488], [1.986, 1.263, 9.922], [3.036, 6.026, 13.751], [6.171, 10.5, 6.054], [0.667, 1.459, 7.944], [8.221, 6.083, 10.747], [6.512, 4.855, 15.721], [4.145, 7.453, 10.254], [5.818, 1.536, 5.593], [7.659, 10.104, 5.478], [1.819, 3.884, 8.195], [4.148, 8.184, 6.143], [5.887, 1.155, 8.794], [1.2, 8.951, 6.202], [4.926, 4.071, 6.04], [9.696, 1.158, 8.534], [5.078, 9.391, 5.553], [0.92, 4.452, 10.633], [5.57, 5.836, 16.555], [1.77, 10.483, 6.214], [5.759, 2.565, 8.003], [6.766, 2.602, 17.951], [4.31, 2.631, 23.097], [0.31, 9.635, 21.509], [4.162, 4.451, 19.73], [9.221, 2.61, 17.546], [5.317, 9.588, 19.252], [6.976, 7.881, 21.994], [1.37, 7.877, 19.922], [4.312, 6.13, 23.096], [3.167, 0.882, 23.519], [9.407, 4.344, 19.538], [5.609, 7.88, 23.467], [0.276, 4.25, 15.326], [0.312, 6.133, 21.509], [5.56, 9.634, 21.51], [8.237, 10.141, 13.453], [0.357, 4.381, 23.464], [8.086, 2.631, 21.706], [8.088, 6.132, 21.704], [2.707, 4.414, 18.295], [6.669, 7.859, 19.831], [10.185, 8.628, 14.725], [4.242, 7.796, 18.933], [5.28, 6.201, 19.483], [9.488, 9.935, 17.463], [6.739, 4.424, 19.787], [8.416, 4.382, 23.517], [0.161, 6.236, 19.328], [5.557, 2.633, 21.51], [3.168, 7.882, 23.518], [4.254, 0.839, 19.626], [6.828, 9.752, 17.879], [0.307, 2.63, 21.506], [9.562, 2.63, 23.093], [3.166, 4.382, 23.522], [1.506, 0.882, 19.676], [5.608, 4.38, 23.466], [9.564, 9.631, 23.097], [1.254, 3.005, 17.89], [9.561, 6.13, 23.094], [0.36, 0.883, 23.466], [0.227, 2.579, 16.107], [1.725, 4.382, 21.993], [2.838, 9.632, 21.707], [7.987, 0.891, 18.243], [5.56, 6.131, 21.509], [9.201, 6.024, 17.618], [9.46, 7.959, 19.367], [1.442, 4.426, 19.918], [8.418, 0.884, 23.521], [4.312, 9.632, 23.096], [6.975, 0.882, 21.995], [9.459, 0.9, 19.605], [0.239, 9.555, 19.324], [7.975, 4.377, 18.133], [6.752, 0.897, 19.866], [2.835, 2.632, 21.708], [2.839, 6.131, 21.707], [5.297, 2.61, 19.397], [5.608, 0.883, 23.468], [1.724, 0.881, 21.992], [2.845, 0.848, 18.028], [4.481, 1.176, 14.147], [8.087, 9.632, 21.713], [1.727, 7.882, 21.993], [1.532, 9.424, 17.707], [8.418, 7.879, 23.52], [0.359, 7.883, 23.465], [6.974, 4.382, 21.993], [1.512, 6.063, 17.819], [0.616, 9.988, 15.895], [0.044, 2.653, 19.458], [0.332, 3.021, 12.793], [4.135, 9.927, 17.526], [7.989, 7.936, 17.916], [5.853, 7.351, 12.289], [6.366, 6.4, 14.026], [6.159, 0.38, 12.789], [9.748, 1.239, 12.724], [2.966, 10.463, 13.342], [1.779, 1.209, 16.275], [3.265, 8.028, 16.736], [10.273, 5.779, 12.405], [0.209, 6.325, 15.687], [1.516, 9.183, 9.707], [3.821, 2.667, 17.912], [6.595, 6.144, 17.857], [10.152, 1.056, 14.894], [2.354, 9.335, 15.12], [4.232, 3.076, 13.323], [5.8, 2.646, 12.066]]}, "structure_after_r2SCAN": {"cell_angstrom": [10.5, 10.5, 29.0], "elements": "Si O Si O O Si Si O Si O O O O Si O Si O O O O Si O Si O O Si Si Si O O O O Si O O Si O O O Si O O O Si O Si O O O O O O O Si Si O O O O O O O Si Si Si O Si O O Si O O O Hf O O O Hf Hf O Hf O O O O O O O O O O Hf O O O Hf O O O Hf O O O O O Hf O O O Hf O Hf O Hf Hf O Hf O O O O O Hf Hf O Hf Hf O O O Hf O Hf Hf O O Hf O O O Hf O Hf Hf O O Lu O Lu Ca Lu Lu O Lu O Ca O O O O O Lu O", "tags": "0000110001101111111110100001111010101101010011010100110011100000000011001221112122121221222111111121221122212212212212111222111122122112212221111111111111111111111", "positions_angstrom": [[4.75, 7.036, 8.826], [2.42, 5.132, 6.08], [0.911, 1.338, 6.345], [9.968, 1.146, 5.576], [0.995, 10.68, 12.058], [7.262, 5.531, 9.486], [4.015, 5.354, 6.457], [6.361, 6.863, 9.036], [9.177, 10.267, 6.008], [1.831, 6.352, 9.234], [2.696, 6.247, 14.931], [8.077, 5.046, 8.178], [4.81, 5.372, 13.313], [3.372, 2.167, 10.387], [6.582, 4.187, 10.099], [8.73, 8.996, 13.534], [3.388, 3.794, 10.034], [7.722, 8.306, 14.569], [4.526, 1.221, 9.675], [10.133, 7.485, 9.941], [2.077, 4.698, 9.541], [4.184, 5.686, 8.066], [4.219, 8.239, 11.651], [8.884, 2.545, 8.29], [4.571, 6.675, 5.669], [6.017, 2.934, 6.432], [1.333, 4.062, 6.673], [7.186, 2.823, 10.824], [3.201, 7.383, 12.578], [4.481, 6.22, 16.835], [3.861, 9.785, 11.825], [9.097, 10.41, 7.649], [0.859, 4.553, 12.203], [2.568, 8.235, 5.688], [3.402, 2.132, 11.994], [8.727, 3.839, 7.317], [8.786, 7.822, 12.338], [7.045, 1.382, 9.918], [7.56, 3.459, 6.228], [9.474, 6.821, 11.257], [10.188, 4.301, 6.68], [5.241, 7.633, 14.901], [1.618, 2.688, 5.839], [0.97, 7.788, 9.041], [2.35, 4.891, 12.751], [1.129, 0.111, 10.448], [4.386, 8.223, 7.765], [8.72, 2.933, 11.246], [6.209, 0.022, 7.684], [10.05, 0.597, 10.032], [0.701, 8.116, 7.506], [10.209, 9.089, 5.488], [2.055, 1.332, 9.97], [3.31, 6.026, 13.465], [6.171, 10.5, 6.054], [0.667, 1.459, 7.944], [8.154, 6.044, 10.743], [6.767, 5.442, 15.18], [4.085, 7.502, 10.192], [5.818, 1.536, 5.593], [7.659, 10.104, 5.478], [1.819, 3.884, 8.195], [4.148, 8.184, 6.143], [5.887, 1.155, 8.794], [1.2, 8.951, 6.202], [4.926, 4.071, 6.04], [9.696, 1.158, 8.534], [5.078, 9.391, 5.553], [0.934, 4.268, 10.6], [5.77, 6.482, 15.888], [1.77, 10.483, 6.214], [5.759, 2.565, 8.003], [6.872, 3.302, 17.157], [4.408, 3.362, 22.323], [0.407, 10.366, 20.735], [4.225, 5.078, 18.971], [9.355, 3.226, 16.832], [5.392, 10.267, 18.503], [7.073, 8.612, 21.22], [1.456, 8.616, 19.171], [4.41, 6.861, 22.322], [3.264, 1.613, 22.745], [9.538, 5.036, 18.727], [5.706, 8.61, 22.693], [-0.316, 4.968, 14.833], [0.409, 6.864, 20.734], [5.658, 10.365, 20.736], [8.276, 10.367, 12.807], [0.454, 5.112, 22.69], [8.183, 3.362, 20.931], [8.186, 6.862, 20.93], [2.822, 5.073, 17.454], [6.749, 8.601, 19.078], [10.144, 9.042, 14.289], [4.308, 8.448, 18.344], [5.435, 6.855, 18.742], [9.496, 10.48, 16.836], [6.852, 5.145, 18.954], [8.514, 5.112, 22.742], [0.239, 6.961, 18.596], [5.655, 3.363, 20.736], [3.266, 8.613, 22.744], [4.334, 1.565, 18.78], [6.86, 10.483, 17.115], [0.404, 3.361, 20.732], [9.659, 3.361, 22.319], [3.263, 5.113, 22.747], [1.622, 1.703, 18.95], [5.705, 5.111, 22.692], [9.662, 10.361, 22.323], [1.411, 3.582, 16.929], [9.658, 6.861, 22.32], [0.457, 1.613, 22.692], [0.235, 3.199, 15.198], [1.822, 5.112, 21.219], [2.936, 10.363, 20.932], [8.047, 1.607, 17.501], [5.658, 6.862, 20.735], [9.395, 6.794, 16.913], [9.517, 8.639, 18.715], [1.555, 5.059, 19.066], [8.516, 1.614, 22.747], [4.41, 10.362, 22.321], [7.072, 1.612, 21.221], [9.54, 1.606, 18.864], [0.228, 10.264, 18.682], [8.149, 5.078, 17.28], [6.828, 1.636, 19.104], [2.933, 3.363, 20.934], [2.936, 6.861, 20.933], [5.401, 3.336, 18.595], [5.706, 1.614, 22.694], [1.822, 1.612, 21.218], [2.925, 1.522, 17.258], [4.735, 1.167, 14.037], [8.184, 10.363, 20.939], [1.824, 8.612, 21.218], [1.537, 10.316, 17.151], [8.515, 8.61, 22.746], [0.456, 8.614, 22.691], [7.072, 5.112, 21.218], [1.716, 6.896, 17.164], [0.524, 10.509, 15.405], [0.187, 3.342, 18.624], [0.464, 3.2, 12.981], [4.098, 10.463, 16.847], [8.107, 8.67, 17.122], [5.773, 8.15, 12.061], [6.686, 6.788, 13.358], [6.014, 0.113, 12.479], [9.708, 1.474, 12.402], [2.891, 10.869, 13.41], [1.894, 1.628, 15.177], [3.297, 8.385, 16.342], [10.434, 5.917, 12.18], [0.456, 6.913, 15.078], [1.516, 9.187, 9.728], [3.964, 3.357, 17.01], [6.768, 6.936, 17.114], [9.816, 1.476, 14.565], [2.166, 9.35, 14.786], [4.699, 3.098, 13.315], [6.252, 2.516, 12.114]]}, "run_times": ["melt and quench of 2 cells with the learned potential PET-MAD, 64 runs (163 atoms): 2,431 to 6,362 s each on 4 vCPUs (AMD EPYC, Intel Xeon).", "r²SCAN relaxation, 128 runs (163 atoms): 152 to 1,458 s each on 16 vCPUs (AMD EPYC, Intel Xeon).", "HSE06 single point, 4 runs (163 atoms): 861 to 1,273 s each on 16 vCPUs (AMD EPYC, Intel Xeon)."]}